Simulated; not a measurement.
{"formula": "PdCuAl3", "space_group": "P3m1", "property": "electric field gradients and quadrupole couplings", "method": {"name": "r²SCAN", "program": "our DFT code", "known_error": "In our tests on 74 crystals, 83 quadrupole couplings of various elements lay typically 10% from the measured ones, and within 25% four times in five, though small ones can be far off."}, "notes": ["The gradients are for atoms at rest. Vzz is the tensor's principal value of largest size. A coupling is the size of eQVzz/h, for the isotope's tabulated quadrupole moment Q (Stone, IAEA, INDC(NDS)-0833, 2021). A site's number counts its element's sites in the structure's order.", "The gradient at Pd is what is left of large parts that cancel. In our repeats of gradients over 0.3 × 10²¹ V/m² that passed our other checks, our DFT code's and VASP's sizes differed by over a quarter at 3 of 36 sites of Pd and 12 of 55 of Pt."], "caution": "Some of these results are doubtful; see the notes after them.", "values": {"sites": {"Pd": {"Vzz_1e21_V_per_m2": 0.82, "asymmetry": 0.0, "isotope": "105Pd", "quadrupole_coupling_size_MHz": 13.1, "highest_NQR_line_MHz": 3.94}, "Cu": {"Vzz_1e21_V_per_m2": -0.42, "asymmetry": 0.0, "Vzz_axis": "along c (towards a neighbouring Al)", "isotope": "63Cu", "quadrupole_coupling_size_MHz": 2.22, "highest_NQR_line_MHz": 1.11}, "Al1": {"Vzz_1e21_V_per_m2": -2.64, "asymmetry": 0.0, "isotope": "27Al", "quadrupole_coupling_size_MHz": 9.34, "highest_NQR_line_MHz": 2.8}, "Al2": {"Vzz_1e21_V_per_m2": -1.52, "asymmetry": 0.0, "isotope": "27Al", "quadrupole_coupling_size_MHz": 5.38, "highest_NQR_line_MHz": 1.61}, "Al3": {"Vzz_1e21_V_per_m2": 4.0, "asymmetry": 0.0, "isotope": "27Al", "quadrupole_coupling_size_MHz": 14.2, "highest_NQR_line_MHz": 4.26}}}, "structure": {"cell": {"a": 4.185, "c": 5.038}, "sites": [["Pd", "1a", 0, 0, 0], ["Cu", "1b", "1/3", "2/3", 0.3054], ["Al", "1a", 0, 0, 0.5045], ["Al", "1b", "1/3", "2/3", 0.7935], ["Al", "1c", "2/3", "1/3", 0.1491]], "relaxed_in": "r²SCAN", "starting_structure": "a guess, made by putting other elements into another crystal's structure, and relaxing or resizing it with learned potentials"}, "ground_state": {"method": "r²SCAN", "program": "our DFT code", "energy_above_hull_meV_per_atom": 0, "magnetic_order": "none"}, "notes_on_the_results": {"notes": ["At Cu, a coarser mesh of k-points changes the gradient by 13%.", "By Löwdin's projections, Cu's d orbitals hold 9.70 electrons, and dxy + dx²−y² − (dxz + dyz)/2 − dz² is +0.01, with z along the axis of Vzz. These counts move charge from anions to cations, so they compare only between sites with like neighbours, and to about 0.03 electron. A positive imbalance makes Vzz more positive, but uneven p orbitals, which aren't counted, often outweigh it.", "At Pd, Al1, Al2 and Al3, a coarser mesh of k-points may change the gradient by up to a quarter, or by 0.04 × 10²¹ V/m² where it is small."]}, "run_times": {"this_property": ["Our DFT code, r²SCAN single point with electric field gradients (5 atoms, 6,174 k-points): 16 s on 16 vCPUs (AMD EPYC).", "Our DFT code, r²SCAN single point with electric field gradients (5 atoms, 2,250 k-points): 19 s on 4 vCPUs (AMD EPYC).", "Our DFT code, r²SCAN single point (5 atoms, 1,152 k-points): 17 s on 4 vCPUs (AMD EPYC).", "Together these used 6.7 vCPU-minutes."]}}